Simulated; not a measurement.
{"what": "the O 1s and In 3d XPS lines at a defect", "defect": "interstitial H", "place": "0.9 Å into the amorphous InGa₃Zn₂O₈ from interface 2, amorphous InGa₃Zn₂O₈ over amorphous HfO₂", "stack": "amorphous HfO₂ on amorphous InGa₃Zn₂O₈", "model": "The clean cell has 260 atoms and is 11.0 × 11.0 Å in the plane. It repeats 14 Å of amorphous InGa₃Zn₂O₈ and 12 Å of amorphous HfO₂, with no vacuum. The periodic stack has 14 Å of amorphous InGa₃Zn₂O₈ and 12 Å of amorphous HfO₂, with two abrupt interfaces and no hydrogen. Both glasses were melted and quenched together, with walls to keep their cations from mixing, on the learned potential NEP89, and then annealed on the learned potential PET-MAD, while a restraint kept the layers from polarising along the normal. This one was chosen from 8 that r²SCAN relaxed, by their energies, gaps, built-in fields and odd coordinations. It was quenched as InGaZnO₄, and Ga then replaced half of the In, evenly in depth and on the sites with fewer neighbours. r²SCAN aged it by keeping whichever of 601 local disturbances lowered it, and relaxed its atoms and its period at a fixed area. The glass rearranged on that replacement, with atoms moving by up to 2.3 Å, so a site may have other neighbours than in the InGaZnO₄ stack. It is one model of many possible local structures.", "method": "XPS binding energies by ΔSCF in VASP 6.6.1, with plane waves to 420 eV and PAW potentials, in the screened hybrid HSE06, the meta-GGA r²SCAN and the GGA PBEsol, each self-consistent. A binding energy is the total energy with one core electron taken from one atom, less the ground state's, with the atoms held. The valence electrons relax about the hole. The hole is spherical and has no spin, and the other core electrons are frozen, so there are no multiplets, spin–orbit splittings, satellites or widths. The structures were relaxed beforehand in our DFT code's HSE06. The runs have the one k-point (¼, ¼, ¼). The electron leaves the cell, and the hole's periodic images are removed by this study's own solution of Komsa and Pasquarello's model, with the layers' calculated optical permittivities. That leaves a lone hole at its nearest interface, with the thick layer on each side going on for ever, and with any layer of under 8.5 Å between them as it is. No layer has free carriers. The defect has the lowest form that a search found near its site, from starts that were built by rule or proposed by learned potentials. It's named as it was built, and its bonds show what it became. Only a few of the added and near atoms have a hole. Most near ones were picked for a bond to an added atom or for the largest change of their potential in our DFT code, so they aren't typical. Each charge has the spin that a search for lower electronic states found in our DFT code, and keeps it with the hole. Of the charges that stayed at the defect, those given are up to three that HSE06 has lowest as the Fermi level crosses the upper half of the gap of amorphous InGa₃Zn₂O₈, with the one at its top, and the neutral one of a bare O vacancy. None under −4 was tried, and those over +4 only for some impurities and added protons. The defect's own images are removed by that model too, with static permittivities, and its cell is lined up with the clean stack at the far atoms. The PAW files are Ga_d, H, Hf_sv_GW, In_d, O and Zn. VASP's warning from BRMIX comes once, as a charged cell's run starts from neutral atoms' densities, and is harmless there. Where mixing didn't settle, a run went on by direct minimisation, and any error from FEXCP is that first try's.", "known_errors": "Against measurements, this study's HSE06 values (r²SCAN's at metals) were off on average by 0.32 eV (28.4%) in 55 shifts of atoms at interfaces or defects (with the right sign in 50 of the 51 of 0.3 eV or more), 0.33 eV (12.1%) in 16 shifts between layers (with the right sign in 16 of the 16 of 0.3 eV or more) and 0.42 eV (42% of a typical shift of 1 eV) in 38 lines counted from another element's or from a metal's Fermi level. Our marks are 25% with nine right signs in ten for each of the first two groups, and 0.5 eV for the third. By those, the first misses. Without GeO₂'s values, whose miss led us to change Ge's PAW file, the first group was 0.29 eV (26.6%) off, and the first misses. 49 more measured values have no calculated one. A measured peak's assignment to a bonding is itself often inferred, and some were measured on another shell, as Ga's and Ge's 3d. Of the shifts in the first two groups, O's 12 were 0.50 eV (32.1%) off; In's 2 were 0.20 eV (41%) off, too small. As a test of the frozen core, HSE06's shifts between gas molecules were set against all-electron ΔSCF in PySCF: O 1s was, on average over 15 shifts, 0.02 eV (1%) off; In 3d was, in one shift, within 0.01 eV (1%). In r²SCAN, a cell of twice the area moved six shifts in three clean stacks by up to 0.04 eV (4% of a shift of 1 eV), and a 4 × 4 mesh of k-points by up to 0.01. A shift between two layers includes this model's interface dipole. Its error can only be judged from the band offsets, which have the functional's own error too. Over this study's defects the size checks average 0.02, 0.03 and 0.07 eV at charges 0, ±1 and ±2 (about 9, 3 and 6% of the initial-state changes), though far-reaching forms have none. At ±3 and ±4, where few have one, the correction for the defect's images averages 0.4 eV (25%). No higher charge has one, so those are the least sure. ", "conventions": "A shift is positive where the binding energy is higher, and counts from a layer's mean line in the clean stack: O 1s and In 3d from that of the amorphous InGa₃Zn₂O₈ and O 1s from that of the amorphous HfO₂. A mean line is that of the layer's regular inner atoms, with their mean initial state and the mean screening of up to three of them. A shift's initial-state part is that of the core's Kohn–Sham level in the ground state, and its final-state part is the rest, which comes from how the hole is screened. Where both layers have an element, each atom's shift counts from the layer in which it lies. No shift between the two layers is given, since this model's interface dipole is probably far from a real stack's. Each binding energy is calculated as a difference from the same line in a gas, and put on an absolute scale by the measured O 1s at 539.9 eV in H₂O (as given in Huang, J. Chem. Theory Comput., 20, 7990, 2024). A shift uses no measured value. The valence edge of amorphous InGa₃Zn₂O₈ is its bulk's, at the layer's middle in the clean stack, in each functional's own bands, and a crystal's includes spin–orbit coupling. Its distance from this cell's last filled level is our DFT code's, with r²SCAN's for PBEsol. A measurement from the Fermi level is higher by that level's height over the edge. An IAO charge is an atom's charge in our DFT code's intrinsic atomic orbitals, in HSE06, without the hole. Atoms keep their numbers in the clean stack. A depth counts from the plane that divides two layers, which an interface's own atoms can lie on either side of. Interface 1 is amorphous InGa₃Zn₂O₈ under amorphous HfO₂. Interface 2 is amorphous InGa₃Zn₂O₈ over amorphous HfO₂. Added atoms follow the last. A change is an atom's binding energy with the defect, less its own in the clean stack. Places in Å count from the defect's centre, with z across the layers. A size check is what a cell of twice the area, relaxed again, would add to a line's initial-state part, going by the potential at that atom in our DFT code's HSE06. The values don't include it.", "mean_lines_of_the_clean_stack": [{"line": "In 3d", "layer": "amorphous InGa₃Zn₂O₈", "inner_atoms": 5, "of_which_a_hole_counts_in_the_mean": 3, "shift_eV": "the zero", "In 3d binding energy from the valence edge of amorphous InGa₃Zn₂O₈, less that of gaseous InCl₃ from the vacuum, eV": {"HSE06": -11.18, "r²SCAN": -10.41, "PBEsol": -10.19}, "standard_deviation_of_their_initial_state_shifts_in_PBEsol_eV": 0.11, "slope_of_the_layer's_initial_state_shifts_along_z_in_PBEsol_eV_per_nm": 0.4, "part of the line that is screening by the other layers, in the continuum model, eV": -0.01}, {"line": "O 1s", "layer": "amorphous InGa₃Zn₂O₈", "inner_atoms": 45, "of_which_a_hole_counts_in_the_mean": 3, "shift_eV": "the zero", "O 1s binding energy from the valence edge of amorphous InGa₃Zn₂O₈, eV": {"HSE06": 528.02, "r²SCAN": 528.84, "PBEsol": 529.15}, "standard_deviation_of_their_initial_state_shifts_in_PBEsol_eV": 0.37, "slope_of_the_layer's_initial_state_shifts_along_z_in_PBEsol_eV_per_nm": 0.4, "part of the line that is screening by the other layers, in the continuum model, eV": -0.01}, {"line": "O 1s", "layer": "amorphous HfO₂", "inner_atoms": 43, "of_which_a_hole_counts_in_the_mean": 3, "shift_eV": "the zero", "standard_deviation_of_their_initial_state_shifts_in_PBEsol_eV": 0.21, "slope_of_the_layer's_initial_state_shifts_along_z_in_PBEsol_eV_per_nm": 0.06, "part of the line that is screening by the other layers, in the continuum model, eV": 0.01}], "the_same_atoms_in_the_clean_stack": [{"atom": "O98", "place": "0.7 Å into the amorphous InGa₃Zn₂O₈ from interface 2", "bonds_angstrom": {"Zn49": 2.143, "Hf169": 2.169, "In38": 2.248, "Hf148": 2.325}, "iao_charge": -0.99, "O 1s shift, eV": {"HSE06": -0.99, "r²SCAN": -0.99, "PBEsol": -0.93}, "parts_of_PBEsol's_shift_eV": {"initial_state": -0.67, "final_state": -0.26}}, {"atom": "In38", "place": "2.4 Å into the amorphous InGa₃Zn₂O₈ from interface 2", "bonds_angstrom": {"O203": 2.163, "O228": 2.203, "O133": 2.212, "O134": 2.226, "O98": 2.248, "O62": 2.291, "O123": 2.439}, "iao_charge": 1.2, "In 3d shift, eV": {"HSE06": 0.16, "r²SCAN": 0.18, "PBEsol": 0.13}, "parts_of_PBEsol's_shift_eV": {"initial_state": 0.17, "final_state": -0.04}}], "with_the_defect": [{"charge": "+1", "net_spin_moment_mu_B": 0, "Fermi levels at which our DFT code's HSE06 has it lowest of the charges that stayed at the defect, in eV over the valence edge of amorphous InGa₃Zn₂O₈ where that layer comes nearest, in a gap of 2.86 eV": [0.0, 2.86], "place": "0.9 Å into the amorphous InGa₃Zn₂O₈ from interface 2", "new_bonds_angstrom": {"O98–H261": 0.98}, "broken_bonds_angstrom": {"Ga40–O123": 2.64, "Zn49–O98": 2.88}, "atoms_with_a_hole": [{"atom": "O98", "which": "bonded to the added H", "place": "0.7 Å into the amorphous InGa₃Zn₂O₈ from interface 2", "bonds_angstrom": {"H261": 0.983, "Hf169": 2.219, "Hf148": 2.396}, "bond_angles_degrees": [86, 88, 111], "iao_charge": -0.84, "O 1s shift, eV": {"HSE06": 0.71, "r²SCAN": 0.68, "PBEsol": 0.54}, "parts_of_PBEsol's_shift_eV": {"initial_state": 0.08, "final_state": 0.46}, "change_eV": {"HSE06": 1.7, "r²SCAN": 1.68, "PBEsol": 1.48}, "parts_of_PBEsol's_change_eV": {"initial_state": 0.75, "final_state": 0.73}, "size_check_eV": 0.03}, {"atom": "In38", "which": "2.3 Å from the defect's centre", "place": "2.8 Å into the amorphous InGa₃Zn₂O₈ from interface 2", "bonds_angstrom": {"O203": 2.094, "O134": 2.163, "O228": 2.184, "O123": 2.223, "O133": 2.367, "O62": 2.381}, "iao_charge": 1.24, "In 3d shift, eV": {"HSE06": 0.64, "r²SCAN": 0.63, "PBEsol": 0.54}, "parts_of_PBEsol's_shift_eV": {"initial_state": 0.59, "final_state": -0.05}, "change_eV": {"HSE06": 0.47, "r²SCAN": 0.45, "PBEsol": 0.41}, "parts_of_PBEsol's_change_eV": {"initial_state": 0.42, "final_state": -0.01}, "size_check_eV": 0.05}], "near_atoms_angstrom": {"H261": [0.0, 0.0, 0.0], "O98": [0.96, 0.18, -0.13], "O133": [-1.44, -0.04, 0.77], "In38": [0.15, 1.3, 1.89], "O74": [-0.98, -1.73, -1.37], "Hf148": [0.84, -1.14, -2.13], "O86": [-0.23, 0.77, -2.44], "Zn43": [-0.72, -1.74, 1.87], "Ga7": [-2.47, -0.73, -0.71], "Hf169": [1.25, 1.91, -1.48], "O228": [0.85, -0.65, 2.56], "O62": [0.13, 2.88, 0.11], "Ga10": [-2.79, 1.2, 1.36], "O94": [2.43, 0.36, -2.26], "Zn49": [2.6, -1.16, 1.83], "O99": [2.12, -2.56, -1.43], "O203": [-1.64, 2.31, 2.3]}, "PBEsol's initial-state changes of the near atoms' lines, with no hole, eV": {"O98 1s": 0.75, "O133 1s": 0.34, "In38 3d": 0.42, "O74 1s": 0.14, "Hf148 4f": 0.12, "O86 1s": 0.08, "Zn43 2p": 0.13, "Ga7 2p": 0.17, "Hf169 4f": 0.21, "O228 1s": 0.31, "O62 1s": 0.16, "Ga10 2p": 0.19, "O94 1s": 0.24, "Zn49 2p": 0.16, "O99 1s": 0.1, "O203 1s": 0.24}}], "agreement_of_the_functionals_on_the_changes": {"margin": 0.1, "all methods": {"on_each_atom's_sign": {"agree": 2, "disagree": 0}, "on_each_pair's_order": {"agree": 1, "disagree": 0}}, "r²SCAN against HSE06": {"on_each_atom's_sign": {"agree": 2, "disagree": 0}, "on_each_pair's_order": {"agree": 1, "disagree": 0}, "mean_difference": -0.02, "mean_absolute_difference_as_percent_of_the_mean_size": 1.8, "mean_absolute_difference_in_changes_between_atoms_as_percent_of_their_mean_size": 0.0}, "PBEsol against HSE06": {"on_each_atom's_sign": {"agree": 2, "disagree": 0}, "on_each_pair's_order": {"agree": 1, "disagree": 0}, "mean_difference": -0.14, "mean_absolute_difference_as_percent_of_the_mean_size": 12.9, "mean_absolute_difference_in_changes_between_atoms_as_percent_of_their_mean_size": 13.0}}, "median minutes for one hole on 32 CPUs, with each functional starting from the last one's orbitals": {"PBEsol": 10.3, "r²SCAN": 9.4, "HSE06": 101.2}, "run_times": ["single points of the ground state in VASP, in PBEsol, then r²SCAN, then HSE06, 2 runs (260 to 261 atoms): 7,324 to 9,254 s each on 32 vCPUs (AMD EPYC).", "single points with a core hole in VASP, in PBEsol, then r²SCAN, then HSE06, 13 runs (260 to 261 atoms): 5,247 to 10,704 s each on 32 vCPUs (AMD EPYC, Intel Xeon)."]}